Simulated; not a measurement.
{"formula": "Co3Bi2S2", "space_group": "C2/m", "property": "magnetic ground state among collinear orders", "method": {"name": "r²SCAN+rVV10", "program": "dft", "known_error": "On metals of V to Ni other than oxides and halides in our tests, it told rightly whether a magnet has a net moment or is an antiferromagnet in 82 of 96, made strong magnets' net moments 14% too large on average, and gave moments to 13 of 22 that have no magnetic order. Its competing phases and elements may have used any of our builds. Put on one zero, their energies agreed within 0.13 meV per atom in nine of ten, but about one magnetic run in fifty ended in another state."}, "notes": ["The moments are spins alone, and a site's is that within a sphere whose radius is about 0.4 of its atom's shortest bond.", "A label such as Co1 counts that element's sites, in the structure's order.", "The values with spin–orbit coupling rest on a further run, with no atom moved and the spins started along c. All the others leave it out.", "Plain r²SCAN's moments in the antiferromagnetic metals that we tested were about right where the measured ones are large, but 1 to 2 μB too high where those are about 2 μB or less. Plain r²SCAN also gives moments, small or large, to many metals that have no magnetic order.", "r²SCAN puts the magnetic metals Cr, Fe and Co too low in energy beside many of their compounds, so this crystal's energy above the hull may be too high."], "caution": "Some of these results are doubtful; see the notes after them.", "values": {"magnetic_order": "antiferromagnetic", "kind_of_order_is_decided_in_this_method": true, "net_moment_μB_per_formula_unit": 0.0, "site_moments_μB": {"Co1": [1.01, -1.01], "Co2": [0.95, -0.95]}, "with_spin_orbit": {"sizes_of_spin_moments_μB": {"Co": {"from": 0.01, "to": 1.05}}}, "without_it_on_the_same_k_points": {"sizes_of_spin_moments_μB": {"Co": {"from": 0.0, "to": 1.01}}}, "list_of_orders": [{"order": "spins opposed in none of the Co1–Co2 pairs at 2.71 Å, none of the Co2–Co3 pairs at 2.73 Å, none of the Co2–Co2 pairs at 3.89 Å and all of the Co3–Co3 pairs at 4.09 Å (0.8 μB on Co)", "energy_meV_per_magnetic_atom": -4.1}, {"order": "the ground state's order (spins opposed in none of the Co1–Co2 pairs at 2.71 Å and all of the Co2–Co2 pairs at 3.89 Å)", "energy_meV_per_magnetic_atom": -2.0}, {"order": "parallel spins", "energy_meV_per_magnetic_atom": 0}, {"order": "spins opposed in all of the Co1–Co2 pairs at 2.71 Å, none of the Co2–Co3 pairs at 2.73 Å, none of the Co2–Co2 pairs at 3.89 Å and all of the Co3–Co3 pairs at 4.09 Å", "energy_meV_per_magnetic_atom": 21}]}, "structure": {"cell": {"a": 10.847, "b": 7.912, "c": 7.859, "beta": 132.81}, "sites": [["Co", "4e", 0.25, 0.25, 0], ["Co", "4g", 0, 0.2395, 0], ["Co", "4i", 0.2346, 0, 0.2218], ["Bi", "4i", 0.0068, 0, 0.756], ["Bi", "4i", 0.4993, 0, 0.2486], ["S", "8j", 0.233, 0.2335, 0.7107]], "relaxed_in": "r²SCAN+rVV10", "starting_structure": "a guess, made by putting other elements into another crystal's structure, and relaxing or resizing it with learned potentials"}, "ground_state": {"method": "r²SCAN+rVV10", "program": "dft", "energy_above_hull_meV_per_atom": 108}, "notes_on_the_results": {"notes": ["By their coarse meshes of k-points, the list's energies can be several meV off.", "Spins are parallel out to 2.71 Å, and opposed in all of the Co2–Co2 pairs at 3.79 Å and in all of the Co1–Co1 pairs at 3.96 Å. The spins form alternating (010) layers, 4.0 Å apart.", "This is the lowest state found from 21 collinear starts. The list's distances and energies, per magnetic atom, are from rougher runs with fewer k-points, on the structure relaxed from parallel spins. With the two compared states relaxed and with the full k-points, this state lies 9.6 meV per magnetic atom below parallel spins. The order that is lowest in the list has no final run to set against this one, so the pattern of the opposed spins is in doubt. The list leaves out further states, from +5.7 up. The atoms that count as magnetic here are 2/3 of the Co."]}}